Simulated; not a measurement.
{"formula": "PtS", "space_group": "P4_2/m", "property": "dielectric response", "method": {"name": "r²SCAN perturbation theory, at 0 K", "program": "dft", "known_error": "In our tests against measurements, in r²SCAN, electronic permittivities over 5, in transition metals' compounds, were typically 16% too high (12 crystals), and static ones under 20 in those compounds were 13% off (10, mostly measured at room temperature)."}, "notes": ["In our tests on crystals that have gaps under 1.5 eV and no Pb or Bi, the electronic permittivity was up to 40% off.", "The indices and the reflectance, at normal incidence, hold well below the gap and above the vibrations, and the polarisability is by Clausius and Mossotti's relation. A single permittivity is a mean over directions, and the single index and the reflectance follow from the mean electronic permittivity. The principal indices are listed lowest first, and the birefringence is their spread.", "Tensors have x along a and y in the plane of a and b, and a Born tensor is that of the atom at its site's listed position, with a row for each direction of the field. An element's sites are numbered in the structure's order.", "The listed frequencies are harmonic, at Γ and transverse, with each degenerate set given once. Stability away from Γ wasn't calculated.", "The values leave out spin–orbit coupling.", "The remaining notes are on the crystal's structure and ground state.", "A real form can lie above another if it is made at high pressure or temperature. DFT can also misrank two forms, as r²SCAN puts rutile above anatase, and hcp Co above bcc."], "caution": "The crystal's structure or ground state is in some doubt; see the notes after the results.", "values": {"static_permittivity": 16.6, "electronic_permittivity": 15.8, "ionic_permittivity": 0.87, "refractive_index": 3.97, "principal_refractive_indices": [3.948, 3.948, 4.021], "birefringence": 0.073, "reflectance_below_the_gap": 0.357, "electronic_polarisability_Å3_per_formula_unit": 6.83, "static_permittivity_tensor": [[16.5, 0, 0], [0, 16.5, 0], [0, 0, 17.0]], "electronic_permittivity_tensor": [[15.6, 0, 0], [0, 15.6, 0], [0, 0, 16.2]], "born_charges_e": [{"site": "Pt1", "mean": -0.6, "tensor": [[-0.46, -1.46, 0], [-1.21, -0.68, 0], [0, 0, -0.65]]}, {"site": "Pt2", "mean": -0.94, "tensor": [[-0.27, 0.15, 0], [-0.15, -0.27, 0], [0, 0, -2.28]]}, {"site": "Pt3", "mean": -0.8, "tensor": [[-0.45, -0.23, 0], [-0.27, -1.69, 0], [0, 0, -0.26]]}, {"site": "S", "mean": 0.78, "tensor": [[0.83, -0.08, -0.07], [-0.05, 0.66, -0.24], [-0.02, -0.32, 0.86]]}], "infrared_active_frequencies_cm-1": [103, 111, 113, 142, 156, 163, 359, 361, 376, 381, 384, 401], "permittivity_that_each_adds": [0.04, 0.19, 0.37, 0.01, 0.0, 0.03, 0.0, 0.01, 0.03, 0.09, 0.08, 0.0], "other_optical_frequencies_cm-1": [79, 107, 110, 113, 114, 120, 123, 124, 163, 324, 324, 337, 343, 349, 354, 380, 404, 415, 416, 417, 443], "highest_polar_longitudinal_frequency_cm-1": 401}, "structure": {"cell": {"a": 6.449, "c": 6.618}, "sites": [["Pt", "2c", 0, 0.5, 0], ["Pt", "2e", 0, 0, 0.25], ["Pt", "4j", 0.4709, 0.2557, 0], ["S", "8k", 0.1936, 0.3073, 0.227]], "relaxed_in": "r²SCAN", "starting_structure": "a calculated one from the Materials Project"}, "ground_state": {"method": "r²SCAN", "program": "dft", "energy_above_hull_meV_per_atom": 36, "magnetic_order": "none"}, "notes_on_the_results": {"notes": ["Of the 0.87 that the ions add to the mean permittivity, 0.37 comes from the vibration at 113 cm⁻¹ (kinetic energy 96% Pt), 0.19 from that at 111 cm⁻¹ (100% Pt) and 0.09 from that at 381 cm⁻¹ (88% S and 12% Pt). The polar vibrations' mean frequency, weighted by what each adds and taken over inverse squares, is 131 cm⁻¹.", "The lowest optical vibration's kinetic energy is 99% Pt, and the highest one's 99% S.", "The structure's symmetry forbids piezoelectricity.", "The remaining notes are on the crystal's structure and ground state.", "The crystal lies 36 meV per atom above another structure of this formula, a measured one (COD 1011334) in space group P4_2/mmc.", "In r²SCAN, a gap as narrow as this crystal's is often half the real one, or less."]}, "run_times": {"this_property": ["r²SCAN DFPT Γ-point phonons, permittivity and Born charges with their ground state (16 atoms, 128 k-points, 360-point k-mesh for the field's response in a reduced basis): 8.9 min on 16 vCPUs (AMD EPYC)."]}}